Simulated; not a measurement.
{"formula": "MnHPO3", "space_group": "P2_1/c", "property": "band gap", "method": {"name": "HSE06, without phonons or spin–orbit coupling", "program": "dft"}, "notes": ["HSE06's band edges were sought on its k-mesh, at points where the ground state's bands lie at or near their edges, and where its own levels pointed to a narrower gap. So a place that symmetry doesn't fix is usually taken from those bands, and is only rough.", "Excitations within a partly filled d shell can absorb light far below this gap.", "Coordinates of k are in the reciprocal axes of the conventional cell.", "The remaining notes are on the crystal's structure and ground state.", "r²SCAN+U can choose the wrong magnetic order, or give one to a crystal that really has none."], "structure": {"cell": {"a": 8.078, "b": 8.226, "c": 10.428, "beta": 124.89}, "sites": [["Mn", "4e", 0.027, 0.2083, 0.0127], ["Mn", "4e", 0.3219, 0.134, 0.8759], ["H", "4e", 0.2709, 0.5806, 0.877], ["H", "4e", 0.4007, 0.5062, 0.1449], ["P", "4e", 0.0919, 0.0074, 0.314], ["P", "4e", 0.4479, 0.6477, 0.2341], ["O", "4e", 0.0153, 0.5134, 0.3645], ["O", "4e", 0.0437, 0.084, 0.6518], ["O", "4e", 0.1493, 0.1746, 0.3934], ["O", "4e", 0.2833, 0.7288, 0.6411], ["O", "4e", 0.3483, 0.2081, 0.2273], ["O", "4e", 0.4687, 0.5917, 0.3838]], "relaxed_in": "r²SCAN+U (U = 1.7 eV on Mn)", "starting_structure": "a measured one from the Crystallography Open Database"}, "values": {"band_gap_eV": 5.71, "gap_type": "indirect", "valence_top_at": "zone-boundary point k = (0.5, 0, −0.5)", "conduction_bottom_at": "near k = (0.02, 0.29, 0.19)", "least_direct_gap_eV": 5.74, "least_direct_gap_at": "zone-boundary point k = (0, 0.5, 0)", "sizes_of_the_largest_moments_within_atomic_spheres_μB": {"Mn": 4.21}}, "ground_state": {"method": "r²SCAN+U", "program": "dft", "energy_above_hull_meV_per_atom": 0, "band_gap_eV": 4.68, "magnetic_order": "antiferromagnetic"}, "notes_on_the_results": {"on_the_method": {"known_error": "We have no test on such salts of divalent manganese, and in our tests on ten ionic halides without moments, to which it gave 4 to 6 eV, HSE06 was 1.1 to 2.6 eV narrower than the measured band gap."}}, "run_times": {"this_property": ["HSE06 single point with band energies (48 atoms, 12 k-points, bands at 7 k-points, spin-polarised): 95 s on 16 vCPUs (AMD EPYC)."]}}